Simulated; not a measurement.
{"formula": "Ca2PtInO6", "space_group": "P2_1/c", "property": "Bader charges", "method": {"name": "r²SCAN, with Bader's analysis of the density", "program": "our DFT code", "known_error": "In our tests on over 100 crystals, our DFT code's and VASP's mean charges of an element differed by 0.01 e in the median, and by about 0.3 e at most, in perchlorates, where our DFT code's match a calculation with all the electrons."}, "notes": ["A Bader charge is not an oxidation state: in a salt it's usually smaller, and in an alloy it also counts how the atoms share the space.", "Our own script averages the atoms' charges, and gives any maximum of the density on a bond between two like atoms of a non-metal or metalloid to those atoms.", "Electrons between the atoms, as in an electride, count as an atom's unless the density has a maximum there.", "The values leave out spin–orbit coupling.", "The remaining notes are on the crystal's structure and ground state.", "Without a U, r²SCAN can turn an insulating oxide or halide with moments into a metal.", "r²SCAN can give a metal moments that are too large, or that the real one lacks, and can choose the wrong order."], "caution": "The crystal's structure or ground state is in some doubt; see the notes after the results.", "structure": {"cell": {"a": 5.479, "b": 5.702, "c": 9.538, "beta": 124.68}, "sites": [["Ca", "4e", 0.233, 0.0617, 0.75], ["Pt", "2a", 0, 0, 0], ["In", "2d", 0.5, 0, 0.5], ["O", "4e", 0.1217, 0.2087, 0.4407], ["O", "4e", 0.2391, 0.6892, 0.444], ["O", "4e", 0.3495, 0.0417, 0.239]], "relaxed_in": "r²SCAN", "starting_structure": "a calculated one from the Alexandria database"}, "values": {"mean_charges_e": {"Ca": 1.6, "Pt": 1.79, "In": 1.96, "O": -1.16}, "mean_basin_volumes_Å3": {"Ca": 11.4, "Pt": 11.7, "In": 11.3, "O": 12.8}}, "ground_state": {"method": "r²SCAN", "program": "our DFT code", "energy_above_hull_meV_per_atom": 52, "magnetic_order": "ferromagnetic", "kind_of_order_is_decided_in_this_method": false}, "notes_on_the_results": {"notes": ["The remaining notes are on the crystal's structure and ground state.", "The magnetic order is undecided, since the lowest states are too close to rank with confidence.", "The moments vanish in a run with spin–orbit coupling, so the magnetic order that is given may exist only without it."]}, "run_times": {"this_property": ["Our DFT code, r²SCAN single point with Bader charges (20 atoms, 420 k-points, spin-polarised): 72 s on 16 vCPUs (AMD EPYC)."]}}